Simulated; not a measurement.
{"formula": "BaTcO4I", "space_group": "C2/m", "property": "band gap", "method": {"name": "HSE06, without phonons or spin–orbit coupling, but for the values that name the coupling", "program": "dft", "known_error": "We have no test on such crystals, and in our tests on other compounds of early transition metals HSE06 was usually wider than the measured gap, mostly an edge of absorption, by 0.4 to 1.0 eV."}, "notes": ["HSE06's band edges were sought on its k-mesh, at points where the ground state's bands lie at or near their edges, and where its own levels pointed to a narrower gap. So a place that symmetry doesn't fix is usually taken from those bands, and is only rough.", "The change that spin–orbit coupling makes to the gap is from HSE06 made self-consistent with it.", "Coordinates of k are in the reciprocal axes of the conventional cell."], "structure": {"cell": {"a": 11.544, "b": 7.834, "c": 7.532, "beta": 99.54}, "sites": [["Ba", "4i", 0.2359, 0, 0.1669], ["Tc", "4i", 0.3788, 0, 0.7563], ["O", "4i", 0.3173, 0, 0.5336], ["O", "4i", 0.4722, 0, 0.227], ["O", "8j", 0.1618, 0.3241, 0.1313], ["I", "4i", 0.0559, 0, 0.7535]], "relaxed_in": "r²SCAN+rVV10", "starting_structure": "a calculated one from the Alexandria database"}, "values": {"band_gap_eV": 1.18, "gap_type": "indirect", "valence_top_at": "zone-boundary point k = (1, 0, 0)", "conduction_bottom_at": "zone-boundary point k = (0.5, 0.5, −0.5)", "least_direct_gap_eV": 1.3, "least_direct_gap_at": "near k = (0, 0.72, 0)", "band_gap_with_spin_orbit_eV": 1.09, "least_direct_gap_with_spin_orbit_eV": 1.22}, "ground_state": {"method": "r²SCAN+rVV10", "program": "dft", "energy_above_hull_meV_per_atom": 40, "band_gap_eV": 0.64, "band_gap_with_spin_orbit_eV": 0.58, "magnetic_order": "none"}, "run_times": {"this_property": ["HSE06 single point with band energies, 2 runs (14 atoms): 14 s (18 k-points, bands at 3 k-points) and 38 s (48 k-points, bands at 4 k-points) on 16 vCPUs.", "HSE06+SOC single point with band energies (14 atoms, 18 k-points, bands at 3 k-points): 84 s on 32 vCPUs (Intel Xeon).", "Together these used 59 vCPU-minutes."]}}